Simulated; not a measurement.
{"formula": "Pb10ZnCr6Si2O32F2", "space_group": "P-1", "property": "relaxed structure and formation energy", "method": {"name": "r²SCAN", "program": "dft", "known_error": "On oxides and halides in our tests, it missed measured formation enthalpies by 0.07 eV per atom and volumes by 1% on average. Its competing phases and elements may have used any of our builds. Put on one zero, their energies agreed within 0.13 meV per atom in nine of ten, but about one magnetic run in fifty ended in another state."}, "notes": ["The values with spin–orbit coupling rest on a further run, with no atom moved. All the others leave it out. In our tests on four compounds of Pb, formation energies lay 0.12 eV per atom below measured enthalpies on average without the coupling, and 0.03 below with it.", "The hull is built from a list of measured and predicted phases of these elements, in the same method. Most of those were relaxed by a learned potential and then loosely by DFT, which in a few left the potential's cell as it was.", "In our tests the cohesive energies of 22 transition metals missed by 0.4 eV per atom on average, and a compound carries its elements' errors in proportion.", "Without spin–orbit coupling, which lowers free atoms of Tl, Pb, Bi and Po, the cohesive energy is too high.", "A label such as Pb1 counts that element's sites, in the structure's order.", "Our list of phases has no other structure of this formula, so none was compared.", "The gap in r²SCAN is typically 20 to 30% too narrow, by our tests."], "structure": {"cell": {"a": 9.569, "b": 9.891, "c": 10.008, "alpha": 65.33, "beta": 71.23, "gamma": 69.32}, "sites": [["Pb", "2i", 0.1254, 0.2552, 0.3469], ["Pb", "2i", 0.1583, 0.6521, 0.9342], ["Pb", "2i", 0.2659, 0.4667, 0.5767], ["Pb", "2i", 0.3276, 0.036, 0.7045], ["Pb", "2i", 0.3579, 0.7588, 0.1715], ["Zn", "1a", 0, 0, 0], ["Cr", "2i", 0.2423, 0.8433, 0.4861], ["Cr", "2i", 0.2631, 0.1656, 0.0104], ["Cr", "2i", 0.458, 0.3556, 0.2174], ["Si", "2i", 0.0258, 0.663, 0.2902], ["O", "2i", 0.0102, 0.4902, 0.7043], ["O", "2i", 0.0707, 0.7716, 0.1144], ["O", "2i", 0.1133, 0.2838, 0.0809], ["O", "2i", 0.1353, 0.2577, 0.6165], ["O", "2i", 0.1331, 0.9445, 0.3669], ["O", "2i", 0.1522, 0.7244, 0.6379], ["O", "2i", 0.1728, 0.6222, 0.3607], ["O", "2i", 0.2104, 0.034, 0.9865], ["O", "2i", 0.2923, 0.9621, 0.5261], ["O", "2i", 0.3087, 0.4256, 0.1401], ["O", "2i", 0.3497, 0.2613, 0.8459], ["O", "2i", 0.3932, 0.7357, 0.8834], ["O", "2i", 0.3804, 0.0776, 0.1232], ["O", "2i", 0.3941, 0.7327, 0.4107], ["O", "2i", 0.413, 0.2333, 0.3835], ["O", "2i", 0.4923, 0.5078, 0.7701], ["F", "2i", 0.1155, 0.9296, 0.8182]], "relaxed_in": "r²SCAN", "before_relaxation": {"source": "a calculated one from the Materials Project", "space_group": "P-1", "cell": {"a": 9.654, "b": 10.114, "c": 10.15, "alpha": 65.72, "beta": 72.36, "gamma": 69.37}, "sites": [["Pb", "2i", 0.1288, 0.2603, 0.351], ["Pb", "2i", 0.1524, 0.6586, 0.9321], ["Pb", "2i", 0.2651, 0.47, 0.5803], ["Pb", "2i", 0.3224, 0.031, 0.71], ["Pb", "2i", 0.3536, 0.7481, 0.1728], ["Zn", "1a", 0, 0, 0], ["Cr", "2i", 0.2409, 0.8456, 0.4804], ["Cr", "2i", 0.2699, 0.1623, 0.0115], ["Cr", "2i", 0.4655, 0.3566, 0.2175], ["Si", "2i", 0.0245, 0.6618, 0.2907], ["O", "2i", 0.0126, 0.4884, 0.7054], ["O", "2i", 0.0698, 0.7704, 0.1174], ["O", "2i", 0.1192, 0.2795, 0.0811], ["O", "2i", 0.1337, 0.2579, 0.6166], ["O", "2i", 0.1336, 0.9424, 0.3577], ["O", "2i", 0.1498, 0.7286, 0.6301], ["O", "2i", 0.1738, 0.6159, 0.3621], ["O", "2i", 0.2177, 0.0265, 0.9931], ["O", "2i", 0.2852, 0.9678, 0.522], ["O", "2i", 0.3159, 0.4389, 0.137], ["O", "2i", 0.3505, 0.2568, 0.8453], ["O", "2i", 0.3878, 0.7363, 0.8828], ["O", "2i", 0.3926, 0.0845, 0.1203], ["O", "2i", 0.3947, 0.7349, 0.4086], ["O", "2i", 0.4168, 0.2338, 0.3796], ["O", "2i", 0.4778, 0.5148, 0.7635], ["F", "2i", 0.1091, 0.9307, 0.8215]]}}, "values": {"formation_energy_eV_per_atom": -1.904, "energy_above_hull_meV_per_atom": 4, "cohesive_energy_eV_per_atom": 4.78, "band_gap_eV": 2.43, "gap_is_direct": true, "least_direct_gap_eV": 2.43, "density_g_per_cm3": 6.44, "volume_Å3_per_atom": 14.87, "magnetic_order": "none", "formation_energy_with_spin_orbit_eV_per_atom": -1.839, "band_gap_with_spin_orbit_eV": 2.4, "least_direct_gap_with_spin_orbit_eV": 2.41, "dimensions_of_bonding": 3, "is_polar": false, "nearest_neighbours_Å": {"Cr–O": 1.61, "Si–O": 1.63, "Zn–O": 2.03, "Zn–F": 2.06, "Pb–O": 2.31}, "neighbours": {"Pb1": "8 O at 2.31 to 2.97 Å [1 more O at 3.29 Å]", "Pb2": "5 O at 2.34 to 2.76 Å and 1 F at 2.43 Å [1 more O at 3.21 Å]", "Pb3": "6 O at 2.31 to 2.92 Å [1 more O at 3.16 Å]", "Pb4": "5 O (2 at 2.34 to 2.36 and 3 at 2.68 to 3.00 Å) and 1 F at 2.35 Å [2 more O at 3.15 to 3.19 Å]", "Pb5": "7 O at 2.42 to 2.93 Å [2 more O at 3.05 to 3.06 Å]", "Zn": "4 O (2 at 2.03 and 2 at 2.11 Å) and 2 F at 2.06 Å [ZnO₄F₂ octahedron, angles 82 to 98°]", "Cr1, Cr2 and Cr3": "4 O at 1.61 to 1.68 Å [CrO₄ tetrahedron, angles 106 to 113°]", "Si": "4 O (1 at 1.63 and 3 at 1.64 Å) [SiO₄ tetrahedron, angles 102 to 114°]", "O1 and O7": "1 Si at 1.63 to 1.64 Å and 2 Pb at 2.31 to 2.44 Å", "O2": "1 Si at 1.64 Å, 1 Zn at 2.03 Å (Si–O–Zn 133°) and 2 Pb at 2.34 and 2.93 Å", "O3, O10 and O11": "1 Cr at 1.63 to 1.67 Å and 2 Pb at 2.49 to 2.77 Å", "O4": "1 Si at 1.64 Å and 3 Pb (1 at 2.36, 1 at 2.61 and 1 at 2.74 Å)", "O5 and O15": "1 Cr at 1.61 to 1.63 Å and 2 Pb at 2.81 to 3.05 Å", "O6 and O12": "1 Cr at 1.67 to 1.68 Å and 3 Pb at 2.49 to 2.89 Å", "O8": "1 Cr at 1.67 Å, 1 Zn at 2.11 Å (Cr–O–Zn 135°) and 2 Pb at 2.68 and 2.76 Å", "O9 and O14": "1 Cr at 1.64 to 1.66 Å and 2 Pb (1 at 2.34 to 2.42 and 1 at 2.90 to 2.92 Å)", "O13": "1 Cr at 1.61 Å", "O16": "1 Cr at 1.64 Å and 1 Pb at 2.44 Å (Cr–O–Pb 124°)", "F": "1 Zn at 2.06 Å and 2 Pb at 2.35 and 2.43 Å"}, "shortest_distances_of_other_pairs_Å": {"Pb–Si": 3.15, "Pb–Cr": 3.34, "Zn–Si": 3.38, "Pb–Zn": 3.48, "Zn–Cr": 3.5, "Pb–Pb": 3.78}, "lowest_mixture_of_other_formulas": [{"formula": "PbCrO4", "space_group": "P2_1/c", "share_of_atoms": 0.509, "formation_energy_eV_per_atom": -1.765, "structure_is_from": "the Materials Project"}, {"formula": "Pb2CrO5", "space_group": "C2/m", "share_of_atoms": 0.226, "formation_energy_eV_per_atom": -1.671, "structure_is_from": "the Materials Project"}, {"formula": "PbSiO3", "space_group": "P2/c", "share_of_atoms": 0.141, "formation_energy_eV_per_atom": -2.371, "structure_is_from": "the Materials Project"}, {"formula": "Zn2SiO4", "space_group": "R-3", "share_of_atoms": 0.066, "formation_energy_eV_per_atom": -2.263, "structure_is_from": "the Materials Project"}, {"formula": "PbF2", "space_group": "Fm-3m", "share_of_atoms": 0.057, "formation_energy_eV_per_atom": -2.557, "structure_is_from": "the Materials Project"}], "energy_above_that_mixture_meV_per_atom": 4}, "measured": ["Measured: density 6.42 g/cm³ (hemihedrite, single crystal, directly measured).", "Measured: volume 14.85 Å³/atom (diffraction)."], "notes_on_the_results": {"notes": ["DFT reaches this structure both by itself and after a learned potential has taken the relaxation's first steps. No distortion of lower symmetry was looked for, except any that an order of spins or orbitals brings, so the crystal may be unstable against one.", "Through its 5 to 8 O and 0 to 1 F, each Pb shares a face with 0 to 1 Pb, edges with 2 to 3 Pb, 0 to 1 Zn, 0 to 2 Cr and 0 to 1 Si, and corners with 1 to 4 Pb, 1 to 5 Cr and 0 to 2 Si. Through its 4 O and 2 F, Zn shares edges with 6 Pb, and corners with 2 Cr and 2 Si. Through its 4 O, Cr1 shares edges with 2 Pb, and corners with 4 Pb. Through its 4 O, Cr2 shares corners with 6 Pb and 1 Zn. Through its 4 O, Cr3 shares an edge with 1 Pb, and corners with 6 Pb. Through its 4 O, Si shares edges with 2 Pb, and corners with 5 Pb and 1 Zn.", "The formation energy is relative to fcc Pb, hcp Zn, antiferromagnetic bcc Cr, diamond Si, O₂ molecules and F₂ molecules.", "The relaxed crystal is itself among the listed phases, one from the Materials Project, and the Materials Project or the COD lists a sample in its space group.", "No moments survive from a start with parallel spins.", "The band gap is direct, at a point near k = (0.07, −0.13, 0.13). The conduction bands are as low at Γ, to within 0.01 eV. Here k is in the reciprocal axes of the conventional cell."]}, "run_times": {"relaxation_and_ground_state": ["The learned potential PET-OMat, first guess at the structure, which DFT may not use (53 atoms): 26 s on 4 vCPUs (AMD EPYC).", "r²SCAN single point, 4 runs (53 atoms): from 10 s (8 k-points) to 85 s (60 k-points) on 16 vCPUs (Intel Xeon), summing to 2.9 min.", "r²SCAN relaxation, 2 runs (53 atoms, 7 steps): 22 s (8 k-points) and 55 s (12 k-points) on 16 vCPUs (Intel Xeon).", "r²SCAN single point with band energies, 2 runs (53 atoms, 12 k-points): 53 s (bands at 38 k-points) and 69 s (bands at 69 k-points) on 16 vCPUs (Intel Xeon).", "r²SCAN+SOC single point with band energies (53 atoms, 8 k-points, bands at 15 k-points): 87 s on 16 vCPUs (Intel Xeon).", "Together these used 2.1 vCPU-hours."]}}